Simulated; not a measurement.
{"formula": "Mg2TiPd9", "space_group": "P4/mmm", "property": "relaxed structure and formation energy", "method": {"name": "r²SCAN", "program": "dft", "known_error": "On alloys and other crystals with few anions or none in our tests, it missed measured formation enthalpies by 0.05 eV per atom and volumes by 1.5% on average. Its competing phases and elements may have used any of our builds. Put on one zero, their energies agreed within 0.13 meV per atom in nine of ten, but about one magnetic run in fifty ended in another state."}, "notes": ["A learned potential took the relaxation's first steps, and DFT finished it. No distortion of lower symmetry was looked for, except any that an order of spins or orbitals brings, so the crystal may be unstable against one.", "The hull is built from a list of measured and predicted phases of these elements, in the same method. Most of those were relaxed by a learned potential and then loosely by DFT, which in a few left the potential's cell as it was.", "In our tests the cohesive energies of 22 transition metals missed by 0.4 eV per atom on average, and a compound carries its elements' errors in proportion.", "The states at the Fermi level are averaged over about 0.1 eV.", "A label such as Pd1 counts that element's sites, in the structure's order.", "The formation energy is relative to hcp Mg, ω-Ti (lower in r²SCAN than its usual form) and fcc Pd (ferromagnetic in r²SCAN, unlike the real metal; the moments lower that metal by about 10 meV per Pd atom).", "Our list of phases has no other structure of this formula, so none was compared."], "structure": {"cell": {"a": 3.912, "c": 11.804}, "sites": [["Mg", "2g", 0, 0, 0.334], ["Ti", "1a", 0, 0, 0], ["Pd", "1c", 0.5, 0.5, 0], ["Pd", "2e", 0, 0.5, 0.5], ["Pd", "2h", 0.5, 0.5, 0.3294], ["Pd", "4i", 0, 0.5, 0.1607]], "relaxed_in": "r²SCAN", "before_relaxation": {"source": "a calculated one from the Alexandria database", "space_group": "P4/mmm", "cell": {"a": 3.949, "c": 11.908}, "sites": [["Mg", "2g", 0, 0, 0.3345], ["Ti", "1a", 0, 0, 0], ["Pd", "1c", 0.5, 0.5, 0], ["Pd", "2e", 0, 0.5, 0.5], ["Pd", "2h", 0.5, 0.5, 0.3297], ["Pd", "4i", 0, 0.5, 0.161]]}}, "values": {"formation_energy_eV_per_atom": -0.538, "energy_above_hull_meV_per_atom": 9, "cohesive_energy_eV_per_atom": 4.29, "band_gap_eV": 0.0, "states_at_fermi_level_per_eV_per_atom": 0.85, "unenhanced_sommerfeld_coefficient_mJ_per_K2_per_mol_of_atoms": 1.99, "density_g_per_cm3": 9.69, "volume_Å3_per_atom": 15.06, "magnetic_order": "none", "dimensions_of_bonding": 3, "is_polar": false, "nearest_neighbours_Å": {"Pd–Pd": 2.73, "Ti–Pd": 2.73, "Mg–Pd": 2.77}, "neighbours": {"Mg": "12 Pd (8 at 2.77 and 4 at 2.83 Å) [cuboctahedron]", "Ti": "12 Pd (8 at 2.73 and 4 at 2.77 Å) [cuboctahedron]", "Pd1": "8 Pd at 2.73 Å and 4 Ti at 2.77 Å [cuboctahedron]", "Pd2": "8 Pd (4 at 2.77 and 4 at 2.81 Å) and 4 Mg at 2.77 Å [cuboctahedron]", "Pd3": "4 Mg at 2.77 Å and 8 Pd (4 at 2.79 and 4 at 2.81 Å) [cuboctahedron]", "Pd4": "2 Ti at 2.73 Å, 8 Pd (2 at 2.73, 4 at 2.77 and 2 at 2.79 Å) and 2 Mg at 2.83 Å [cuboctahedron]"}, "shortest_distances_of_other_pairs_Å": {"Mg–Mg": 3.91, "Ti–Ti": 3.91, "Mg–Ti": 3.94}, "lowest_mixture_of_other_formulas": [{"formula": "MgTiPd6", "space_group": "P4/mmm", "share_of_atoms": 0.667, "formation_energy_eV_per_atom": -0.585, "structure_is_from": "Alexandria"}, {"formula": "MgPd3", "space_group": "I4/mmm", "share_of_atoms": 0.333, "formation_energy_eV_per_atom": -0.471, "structure_is_from": "the Materials Project"}], "energy_above_that_mixture_meV_per_atom": 9}, "notes_on_the_results": {"notes": ["The relaxed crystal is itself among the listed phases, one from Alexandria.", "No lower state came from starting with parallel or opposed spins."]}, "run_times": {"relaxation_and_ground_state": ["The learned potential PET-MAD, first guess at the structure, which DFT may not use (12 atoms): 13 s on 4 vCPUs (AMD EPYC).", "r²SCAN single point, 16 runs (12 atoms): from 9 s (200 k-points, light settings) to 22 s (243 k-points, spin-polarised, light settings) on 4 vCPUs (AMD EPYC), summing to 4.7 min.", "r²SCAN single point, 6 runs (spin-polarised, light settings): from 12 s (12 atoms, 243 k-points) to 22 s (24 atoms, 100 k-points) on 16 vCPUs (AMD EPYC), summing to 96 s.", "r²SCAN relaxation (12 atoms, 196 k-points, 5 steps): 11 s on 16 vCPUs (AMD EPYC).", "r²SCAN single point with band energies (12 atoms, 256 k-points, bands at 126 k-points): 12 s on 16 vCPUs (AMD EPYC).", "Together these used 51 vCPU-minutes."]}}